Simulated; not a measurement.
{"formula": "Li4Si2H", "space_group": "Cmmm", "property": "relaxed structure and formation energy", "method": {"name": "r²SCAN", "program": "dft", "known_error": "On alloys and other crystals with few anions or none in our tests, it missed measured formation enthalpies by 0.05 eV per atom and volumes by 1.5% on average. Its competing phases and elements may have used one too. Put on one zero, their energies agreed within 0.13 meV per atom in nine of ten, but about one magnetic run in fifty ended in another state."}, "notes": ["A learned potential took the relaxation's first steps, and DFT finished it. No distortion of lower symmetry was looked for, except any that an order of spins or orbitals brings, so the crystal may be unstable against one.", "The hull is built from a list of measured and predicted phases of these elements, in the same method. Most of those were relaxed by a learned potential and then loosely by DFT, which in a few left the potential's cell as it was.", "The states at the Fermi level are averaged over about 0.1 eV.", "A label such as Li1 counts that element's sites, in the structure's order.", "The formation energy is relative to bcc Li, diamond Si and H₂ molecules.", "Our list of phases has no other structure of this formula, so none was compared."], "values": {"formation_energy_eV_per_atom": -0.313, "energy_above_hull_meV_per_atom": 0, "cohesive_energy_eV_per_atom": 2.88, "band_gap_eV": 0.0, "states_at_fermi_level_per_eV_per_atom": 0.08, "unenhanced_sommerfeld_coefficient_mJ_per_K2_per_mol_of_atoms": 0.19, "density_g_per_cm3": 1.55, "volume_Å3_per_atom": 12.96, "magnetic_order": "none", "dimensions_of_bonding": 3, "is_polar": false, "nearest_neighbours_Å": {"Li–H": 1.87, "Si–Si": 2.39}, "neighbours": {"Li1": "2 H at 1.87 Å (180° apart), 8 Li (4 at 2.72 and 4 at 2.79 Å) and 4 Si at 3.01 Å", "Li2": "2 H at 2.06 Å (180° apart), 8 Li (4 at 2.79 and 4 at 2.86 Å) and 4 Si at 2.88 Å", "Li3": "1 H at 1.98 Å, 6 Si (2 at 2.68 and 4 at 2.79 Å) and 4 Li (2 at 2.68 and 2 at 2.72 Å)", "Si": "2 Si at 2.39 Å (103° apart) and 10 Li at 2.68 to 3.01 Å", "H": "6 Li (2 at 1.87, 2 at 1.98 and 2 at 2.06 Å) [HLi₆ octahedron, uneven bonds]"}, "lowest_mixture_of_other_formulas": [{"formula": "Li12Si7", "space_group": "Pnma", "share_of_atoms": 0.543, "formation_energy_eV_per_atom": -0.26, "structure_is_from": "the Materials Project"}, {"formula": "LiH", "space_group": "Fm-3m", "share_of_atoms": 0.286, "formation_energy_eV_per_atom": -0.468, "structure_is_from": "the Materials Project"}, {"formula": "LiSi", "space_group": "I4_1/a", "share_of_atoms": 0.171, "formation_energy_eV_per_atom": -0.207, "structure_is_from": "the Materials Project"}], "energy_above_that_mixture_meV_per_atom": -2}, "structure": {"cell": {"a": 3.746, "b": 11.752, "c": 4.124}, "sites": [["Li", "2a", 0, 0, 0], ["Li", "2c", 0.5, 0, 0.5], ["Li", "4i", 0, 0.3317, 0], ["Si", "4j", 0, 0.1865, 0.5], ["H", "2b", 0.5, 0, 0]], "relaxed_in": "r²SCAN", "before_relaxation": {"source": "a calculated one from the Open Quantum Materials Database", "space_group": "Cmmm", "cell": {"a": 3.709, "b": 11.513, "c": 4.041}, "sites": [["Li", "2a", 0, 0, 0], ["Li", "2c", 0.5, 0, 0.5], ["Li", "4i", 0, 0.3316, 0], ["Si", "4j", 0, 0.1842, 0.5], ["H", "2b", 0.5, 0, 0]]}}, "notes_on_the_results": {"notes": ["The relaxed crystal is itself among the listed phases, one from OQMD.", "No moments survive from a start with parallel spins."]}, "run_times": {"relaxation_and_ground_state": ["r²SCAN single point, 4 runs (7 atoms): from 4 s (420 k-points, light settings) to 7 s (420 k-points, spin-polarised, light settings) on 4 vCPUs (AMD EPYC), summing to 24 s.", "r²SCAN relaxation (7 atoms, 400 k-points, 7 steps): 11 s on 4 vCPUs (AMD EPYC).", "r²SCAN single point with band energies (7 atoms, 480 k-points, bands at 375 k-points): 6 s on 16 vCPUs (AMD EPYC).", "Together these used 3.9 vCPU-minutes."]}}